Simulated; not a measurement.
{"formula": "Fe2MnGa", "space_group": "Immm", "property": "plasma frequency and Fermi velocity", "method": {"name": "r²SCAN", "program": "The DFT code and BoltzTraP2 26.3.1", "known_error": "In our tests on 28 metals, its plasma frequencies missed the measured ones by 13% in the median and were mostly too high, most of all in the magnets Fe and FeSn, at 1.7 and 2.6 times the measured."}, "notes": ["BoltzTraP2 interpolated the bands from 605 irreducible k-points. The sums over the Fermi surface are at 300 K, without spin–orbit coupling. The plasma frequency is Drude's, unscreened. All electrons are taken to have one mean free path λ, which isn't calculated. Correlations that make electrons heavier are left out.", "These are the figures of the magnetic order that is given, and can change much with that order.", "The remaining notes are on the crystal's structure and ground state.", "r²SCAN puts the magnetic metals Cr, Fe and Co too low in energy beside many of their compounds, so one that has been made can seem unstable, most of all where that element is among its competing phases.", "r²SCAN can give a metal moments that are too large, or that the real one lacks, and can choose the wrong order."], "caution": "The crystal's structure or ground state is in some doubt; see the notes after the results.", "structure": {"cell": {"a": 3.186, "b": 3.972, "c": 8.094}, "sites": [["Fe", "4i", 0, 0, 0.2513], ["Mn", "2b", 0, 0.5, 0.5], ["Ga", "2d", 0.5, 0, 0.5]], "relaxed_in": "r²SCAN", "starting_structure": "a calculated one from the Alexandria database"}, "values": {"plasma_frequency_eV": 5.42, "rms_fermi_velocity_1e5_m_per_s": 4.9, "resistivity_times_mean_free_path_1e-16_ohm_m2": 10.8, "lowest_plasma_frequency_eV": 5.38, "highest_plasma_frequency_eV": 5.48, "resistivity_times_mean_free_path_along_best_axis_1e-16_ohm_m2": 10.0, "resistivity_times_mean_free_path_along_worst_axis_1e-16_ohm_m2": 11.7, "spin_polarisation_of_current_percent": 79}, "ground_state": {"method": "r²SCAN", "program": "dft", "energy_above_hull_meV_per_atom": 78, "magnetic_order": "ferromagnetic", "kind_of_order_is_decided_in_this_method": false}, "notes_on_the_results": {"notes": ["The plasma frequency is 5.48 eV along a, 5.40 along c and 5.38 along b, with a root mean square of 5.42.", "The resistivity times λ is 10.0 × 10⁻¹⁶ Ω m² along a, 10.9 along b and 11.7 along c, with a harmonic mean of 10.8.", "The mean plasma frequency is 5.12 eV for the majority spin and 1.77 eV for the minority spin, which add in squares. In these sums the two spins have 0.18 and 0.42 states per eV and atom, with root-mean-square velocities of 8.53 and 1.91 × 10⁵ m/s. With one relaxation time, the current's spin polarisation is 79%, in favour of the majority spin.", "The remaining notes are on the crystal's structure and ground state.", "The crystal's relaxation began in space group C2/m with 4 atoms in the primitive cell, and ended within 0.03 Å of the higher symmetry of space group Immm.", "The magnetic order is undecided, since the lowest states are too close to rank with confidence."]}, "run_times": {"this_property": ["r²SCAN single point with band energies, 3 runs (4 atoms, 4,320 k-points, spin-polarised): from 10 s (bands at 210 k-points) to 23 s (bands at 320 k-points) on 16 vCPUs, summing to 44 s.", "BoltzTraP2, band interpolation and Boltzmann transport, 2 runs (4 atoms): 18 s (9 bands, 605 irreducible k-points) and 23 s (8 bands, 210 irreducible k-points) on 4 vCPUs (Intel Xeon).", "Together these used 14 vCPU-minutes."]}}